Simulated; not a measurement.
{"formula": "LiAuF2", "space_group": "R-3m", "property": "spin–orbit splittings at the band edges", "method": {"name": "r²SCAN with spin–orbit coupling", "program": "dft", "known_error": "In our tests on 11 semiconductors with no atom heavier than tellurium, r²SCAN's split-off energies were typically 5% under the measured ones (in Carrier and Wei, arXiv:cond-mat/0403409), while its gaps are usually too narrow, and its spin splittings have had only one test against measurement (Sakano et al., arXiv:1205.3005)."}, "notes": ["The bands, and so the gap, were made self-consistent with spin–orbit coupling, with no atom moved.", "The crystal has an inversion, which with time reversal keeps every level twofold, so no band's spins are split.", "Coordinates of k are in the reciprocal axes of the conventional cell.", "The remaining notes are on the crystal's structure and ground state.", "In our tests on compounds of Rh, Ir, Pd, Pt or Au with oxygen or a halogen, the gap in r²SCAN was typically 30 to 50% narrower than HSE06's, which may itself be too wide."], "structure": {"cell": {"a": 2.977, "c": 18.645}, "sites": [["Li", "3a", 0, 0, 0], ["Au", "3b", 0, 0, 0.5], ["F", "6c", 0, 0, 0.3892]], "relaxed_in": "r²SCAN", "starting_structure": "a calculated one, made by putting other elements into a structure from the Materials Project or the Crystallography Open Database and relaxing it with the learned potential PET-OMat"}, "values": {"r²SCAN_gap_without_the_coupling_eV": 1.25, "r²SCAN_gap_with_the_coupling_eV": 1.17, "valence_top_at": "zone-boundary point k = (0, 0.5, 1)", "conduction_bottom_at": "Γ", "valence_spin_splitting_meV": 0, "valence_spin_splitting_coefficient_α_eV_Å": 0, "conduction_spin_splitting_meV": 0, "conduction_spin_splitting_coefficient_α_eV_Å": 0}, "ground_state": {"method": "r²SCAN", "program": "dft", "energy_above_hull_meV_per_atom": 22, "magnetic_order": "none"}, "notes_on_the_results": {"notes": ["Without the coupling, neither edge is a threefold level that lies clear of the other bands, so no split-off energy is given."]}, "run_times": {"this_property": ["r²SCAN+SOC single point with band energies (4 atoms, 256 k-points, with a search for the band edges over many further k-points): 6 s on 4 vCPUs (Intel Xeon)."]}}